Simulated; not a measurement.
{"about": "The threshold displacement energy is the least kinetic energy that one atom of a crystal has to be given for a defect to be left behind. It decides which ions and electrons damage the crystal in plasma etching, ion implantation and electron microscopy, and it depends strongly on the direction of the kick.", "case": "W, bonded to 6 S, in WS2 (2H structure), kicked in one direction (random direction 6, along [−1 0.73 0.27 −0.02], 55° from pointing at a bonded neighbour)", "series": ["Displacing W, bonded to 6 S, in WS2 (2H structure), as the kick's direction (indexed in hexagonal axes) changes", "Displacing an atom A, bonded to 6 X, in crystals AX2 of the 2H structure, with the kick's direction fixed (random direction 6, along [−1 0.73 0.27 −0.02], 55° from pointing at a bonded neighbour), as the crystal changes"], "method": "Born–Oppenheimer molecular dynamics in r²SCAN, in VASP (plane waves to 300 eV, the PAW files W_sv, S, the Γ point alone, no spin, and Gaussian smearing of 0.1 eV), in a cell of 150 atoms at the lattice constants of r²SCAN+rVV10. One atom of the relaxed crystal is given the kick, and our own velocity Verlet integrator moves the atoms on VASP's forces. Friction on the half of the atoms that lie farthest from the kick stands in for the rest of the crystal. A trajectory ends once every atom is back on a site of its own element, though not necessarily its first one, or once the damage has stopped changing. What is left is then relaxed, and counts as damage if an atom is still out of place and the cell lies over 0.5 eV above the perfect one. The kick is raised in strides of 20%, or more while no atom gets far, and the first stride that leaves damage is halved. Where an atom first went over 1.8 bonds and came back, at under two thirds of the threshold, the kicks 9.5% on either side are tried too. This is the bulk crystal, in which the next layer stops an atom that would leave a monolayer.", "limits": "The nuclei are classical and start at rest, with no thermal or zero-point motion, which would blur the threshold. The electrons stay in their lowest state without spin, so excited states and doping play no part. The cell as a whole is neutral, though a vacancy and an interstitial in it can take opposite charges. Damage counts as lasting if it's still there at the end, however small the barrier to its healing, so much of it may not survive at room temperature. A stronger kick doesn't always leave more damage, and a narrow window of damage can be missed between the kicks that were tried, or below them.", "tests_of_the_method": "The cell's size, the friction and the rules for ending a trajectory were tested without DFT, on 180 thresholds in eight classical models of Si, diamond, SiC, GaN, CdTe, quartz and MgO, against longer runs in cells of about 4,000 atoms with no friction, and with the damage relaxed in both. Of the thresholds for any damage, 60% were the same and 86% within 20%, but 8% differed by over a factor of 1.5, and those for a vacancy and an interstitial did about as well. In the same models a search in steps of 9.5% found a lower window of damage in a tenth of the cases, a median 30% lower. The PAW files' errors at short range are from two free atoms' energy in r²SCAN, in VASP at 400 eV, less that with all electrons, in PySCF. Of 24 relaxed vacancy–interstitial pairs that were drawn at random (in Al2O3, AlN, GaAs, Ge, MgO, Si3N4, SiC, SiGe, SiO2), and run for 0.5 ps at about 250 K, 24 lasted. ", "lab_check": "In crystals of this sort these thresholds haven't been checked against measurements. In oxides, the same method's least thresholds for O came out 60% and 72% under two measured ones.", "crystal_in_r²SCAN": {"name": "WS2 (2H structure)", "axes_in_which_directions_are_indexed_Å": {"a": [3.173, 0.0, 0.0], "b": [-1.587, 2.748, 0.0], "c": [0.0, 0.0, 12.453]}, "volume_per_atom_Å³": 18.1, "masses_Da": {"W": 183.84, "S": 32.06}, "shortest_distance_between_the_supercell's_images_Å": 15.0, "the_struck_atom's_bonds_Å": {"S": [2.41, 2.41, 2.41, 2.41, 2.41, 2.41]}, "note": "The cell, and so its axes and volume, are r²SCAN+rVV10's.", "the_struck_atom's_Bader_charge": 1.36, "mean_Bader_charges": {"W": 1.37, "S": -0.68}}, "direction": {"name": "random direction 6, along [−1 0.73 0.27 −0.02], 55° from pointing at a bonded neighbour", "unit_vector": [-0.965, 0.258, -0.052], "atoms_near_its_line": [{"element": "S", "ahead_Å": 0.39, "aside_Å": 2.37}, {"element": "S", "ahead_Å": 0.55, "aside_Å": 2.34}, {"element": "S", "ahead_Å": 1.21, "aside_Å": 2.08}, {"element": "S", "ahead_Å": 1.37, "aside_Å": 1.98}, {"element": "W", "ahead_Å": 2.24, "aside_Å": 2.25}, {"element": "W", "ahead_Å": 3.06, "aside_Å": 0.84}, {"element": "S", "ahead_Å": 3.45, "aside_Å": 1.98}, {"element": "S", "ahead_Å": 3.62, "aside_Å": 1.67}]}, "threshold_displacement_energy_in_r²SCAN": {"for_any_lasting_damage": {"eV": 49.1, "between_eV": [46.9, 51.4]}, "for_a_vacancy_and_an_interstitial": {"eV": 49.1, "between_eV": [46.9, 51.4]}, "about": "Each is the middle of the two kicks that it lies between. The second needs an empty site: one that is left over when as many sites as possible are each given an atom of their own, within 0.8 of their shortest bond, or 0.65 for an atom of another element that has a nearer site. The second is usually sought up to three times the first, or 153 eV. The first also counts switched bonds and swapped atoms, if they cost over 0.5 eV. Either counts damage among any of the crystal's elements, and not only the struck one."}, "kicks_tried_in_r²SCAN": [{"kick_eV": 6.91, "outcome": "no damage: the crystal healed", "farthest_move_of_the_struck_atom_Å": 0.87, "most_kinetic_energy_of_another_atom_eV": 0.4, "fs": 58, "steps": 14, "drift_in_energy_as_percent_of_the_kick": 0.7}, {"kick_eV": 11.9, "outcome": "no damage: the crystal healed", "farthest_move_of_the_struck_atom_Å": 1.21, "most_kinetic_energy_of_another_atom_eV": 1.9, "fs": 186, "steps": 39, "drift_in_energy_as_percent_of_the_kick": 0.7}, {"kick_eV": 17.2, "outcome": "no damage: the crystal healed", "farthest_move_of_the_struck_atom_Å": 1.83, "most_kinetic_energy_of_another_atom_eV": 4.2, "fs": 298, "steps": 63, "drift_in_energy_as_percent_of_the_kick": 0.6}, {"kick_eV": 20.6, "outcome": "no damage: the crystal healed", "farthest_move_of_the_struck_atom_Å": 1.91, "most_kinetic_energy_of_another_atom_eV": 5.9, "fs": 296, "steps": 65, "drift_in_energy_as_percent_of_the_kick": -0.6}, {"kick_eV": 24.8, "outcome": "no damage: the crystal healed", "farthest_move_of_the_struck_atom_Å": 2.01, "most_kinetic_energy_of_another_atom_eV": 8.1, "fs": 304, "steps": 69, "drift_in_energy_as_percent_of_the_kick": 0.1}, {"kick_eV": 29.7, "outcome": "no damage: the crystal healed", "farthest_move_of_the_struck_atom_Å": 2.11, "most_kinetic_energy_of_another_atom_eV": 10.7, "fs": 313, "steps": 76, "drift_in_energy_as_percent_of_the_kick": -0.7}, {"kick_eV": 35.7, "outcome": "no damage: the crystal healed", "farthest_move_of_the_struck_atom_Å": 2.28, "most_kinetic_energy_of_another_atom_eV": 13.6, "fs": 407, "steps": 106, "drift_in_energy_as_percent_of_the_kick": -0.8}, {"kick_eV": 42.8, "outcome": "no damage: the crystal healed", "farthest_move_of_the_struck_atom_Å": 2.69, "most_kinetic_energy_of_another_atom_eV": 17.0, "fs": 612, "steps": 166, "drift_in_energy_as_percent_of_the_kick": -1.5}, {"kick_eV": 46.9, "outcome": "no damage: the crystal healed", "farthest_move_of_the_struck_atom_Å": 2.9, "most_kinetic_energy_of_another_atom_eV": 18.7, "fs": 543, "steps": 144, "drift_in_energy_as_percent_of_the_kick": -1.1}, {"kick_eV": 51.4, "outcome": "damage (empty sites: 1 W; atoms between sites or sharing one: 3 W)", "farthest_move_of_the_struck_atom_Å": 3.06, "most_kinetic_energy_of_another_atom_eV": 20.6, "stored_energy_eV": 13.58, "fs": 1767, "steps": 395, "drift_in_energy_as_percent_of_the_kick": -2.8}], "course_of_the_weakest_damaging_kick_in_r²SCAN": {"kick_eV": 51.4, "columns": ["fs", "the struck atom's distance from its site, Å", "its kinetic energy, eV", "the cell's potential energy, eV"], "rows": [[9.08, 0.66, 46.48, 4.77], [12.33, 0.88, 43.36, 7.52], [19.21, 1.32, 35.64, 13.74], [29.59, 1.86, 16.91, 24.35], [43.06, 2.26, 6.13, 20.23], [64.42, 2.61, 2.01, 28.99], [96.0, 2.96, 0.81, 33.2], [141.28, 3.06, 0.44, 33.75], [210.53, 2.73, 2.28, 34.58], [313.32, 2.18, 0.3, 34.08], [473.98, 1.76, 1.42, 31.23], [703.78, 2.09, 0.64, 26.54], [1058.75, 1.22, 0.13, 23.68], [1586.44, 2.17, 0.6, 20.22]], "highest_potential_energy": {"eV": 39.12, "as_percent_of_the_kick": 76, "fs": 170.7, "the_struck_atom's_distance_from_its_site_Å": 3.03}, "most_kinetic_energy_of_another_atom": {"element": "W", "eV": 20.57, "fs": 43.1}, "closest_approaches_Å": {"S–S": 1.98, "S–W": 1.82, "W–W": 1.71}, "error_of_the_PAW_files_for_two_free_atoms_that_close_as_percent_of_the_kick": {"S–S": -0.1, "S–W": 0.0, "W–W": 1.1}}, "what_it_leaves_in_r²SCAN": {"kick_eV": 51.4, "the_struck_atom_ends": "between sites, 1.9 Å from its start", "empty_sites": [{"element": "W", "from_the_struck_atom's_site_Å": 0.0}], "atoms_out_of_place": 3, "those_atoms": [{"atom": "another W (number 60)", "moved_Å": 3.09, "nearest_site": "W", "from_that_site_Å": 1.01, "from_the_nearest_empty_site_or_its_periodic_image_Å": 6.18, "shares_that_site_with_number": 36, "neighbours_Å": [["S", 2.27], ["S", 2.29], ["S", 2.3], ["W", 2.31], ["W", 3.26], ["W", 3.32], ["W", 3.46], ["W", 3.47]]}, {"atom": "the struck W (number 0)", "moved_Å": 1.94, "nearest_site": "W", "from_that_site_Å": 1.33, "from_the_nearest_empty_site_or_its_periodic_image_Å": 1.94, "neighbours_Å": [["S", 2.23], ["S", 2.28], ["S", 2.49], ["S", 2.59], ["S", 2.62], ["S", 2.64], ["W", 2.72], ["S", 2.75]]}, {"atom": "another W (number 36)", "moved_Å": 1.33, "nearest_site": "W", "from_that_site_Å": 1.33, "from_the_nearest_empty_site_or_its_periodic_image_Å": 6.36, "shares_that_site_with_number": 60, "neighbours_Å": [["S", 2.2], ["S", 2.27], ["S", 2.29], ["W", 2.31], ["W", 3.4], ["W", 3.48], ["W", 3.49]]}], "atoms_that_took_a_like_atom's_site": 0, "stored_energy_eV": 13.58, "stored_as_percent_of_the_kick": 26}, "energies_by_method": {"about": "Single points in VASP, without spin, on the r²SCAN structures from the kick of 51.4 eV, each less the perfect cell's energy in the same method. They show how far the methods agree on the energies behind the threshold, and aren't thresholds themselves.", "potential_energy_of_its_highest_frame": {"r²SCAN": {"eV": 39.12}, "PBEsol": {"eV": 37.0, "percent_over_r²SCAN": -5.4}, "RPBE": {"eV": 38.07, "percent_over_r²SCAN": -2.7}, "HSE06": {"eV": 40.45, "percent_over_r²SCAN": 3.4}, "with_other_settings": {"r²SCAN on four k-points": {"eV": 39.09, "percent_over_r²SCAN": -0.1}, "r²SCAN at 500 eV, with the PAW files W_sv_GW, S_h": {"eV": 39.01, "percent_over_r²SCAN": -0.3}}, "the_methods_agree_on_its_sign": true}, "energy_stored_in_the_relaxed_damage": {"r²SCAN": {"eV": 13.58}, "PBEsol": {"eV": 13.18, "percent_over_r²SCAN": -2.9}, "RPBE": {"eV": 13.36, "percent_over_r²SCAN": -1.6}, "HSE06": {"eV": 14.53, "percent_over_r²SCAN": 7.0}, "with_other_settings": {"r²SCAN on four k-points": {"eV": 13.6, "percent_over_r²SCAN": 0.1}, "r²SCAN at 500 eV, with the PAW files W_sv_GW, S_h": {"eV": 13.54, "percent_over_r²SCAN": -0.3}}, "the_methods_agree_on_its_sign": true}, "spin": "In r²SCAN, a start from parallel moments on the atoms around the damage finds no lower state with spin."}, "projectiles_from_r²SCAN's_threshold_for_any_damage": {"about": "The least energy with which each could hand a free atom of this element 49.1 eV, in one head-on collision. These aren't a real ion's thresholds: it loses energy on its way in and pushes on several atoms at once, but in a compound can hand on more by way of another element's atom.", "ions_eV": {"H": 2260.0, "He": 589.0, "B": 234.0, "F": 145.0, "Ar": 83.7, "As": 59.7, "Xe": 50.5}, "electron_keV": 1600.0}, "doubts": ["Some of these results are doubtful; see the notes after them."], "structures": {"about": "Lengths are in Å, positions are Cartesian, and atoms are counted from 0.", "primitive_cell": {"symbols": ["W", "W", "S", "S", "S", "S"], "cell": [[3.1731, 0.0, 0.0], [-1.5865, 2.748, 0.0], [0.0, 0.0, 12.4532]], "positions": [[0.0, 1.832, 3.1133], [1.5865, 0.916, 9.3399], [0.0, 1.832, 7.7764], [1.5865, 0.916, 4.6768], [1.5865, 0.916, 1.5498], [0.0, 1.832, 10.9034]]}, "struck_atom_of_the_primitive_cell": 0, "supercell_in_primitive_vectors": [[3, 2, -1], [2, 3, 1], [5, 0, 0]], "struck_atom_of_the_supercell": {"number": 0, "starts_at": [0.0, 1.832, 3.114]}, "supercell_after_the_kick_of_51.4_eV": {"symbols": ["W", "W", "S", "S", "S", "S", "W", "W", "S", "S", "S", "S", "W", "W", "S", "S", "S", "S", "W", "W", "S", "S", "S", "S", "W", "W", "S", "S", "S", "S", "W", "W", "S", "S", "S", "S", "W", "W", "S", "S", "S", "S", "W", "W", "S", "S", "S", "S", "W", "W", "S", "S", "S", "S", "W", "W", "S", "S", "S", "S", "W", "W", "S", "S", "S", "S", "W", "W", "S", "S", "S", "S", "W", "W", "S", "S", "S", "S", "W", "W", "S", "S", "S", "S", "W", "W", "S", "S", "S", "S", "W", "W", "S", "S", "S", "S", "W", "W", "S", "S", "S", "S", "W", "W", "S", "S", "S", "S", "W", "W", "S", "S", "S", "S", "W", "W", "S", "S", "S", "S", "W", "W", "S", "S", "S", "S", "W", "W", "S", "S", "S", "S", "W", "W", "S", "S", "S", "S", "W", "W", "S", "S", "S", "S", "W", "W", "S", "S", "S", "S"], "cell": [[6.3462, 5.4959, -12.4532], [1.5865, 8.2439, 12.4532], [15.8654, 0.0, 0.0]], "positions": [[-1.9, 2.13, 3.37], [1.59, 0.92, 9.34], [0.01, 1.84, 7.79], [1.68, 0.84, 4.77], [1.52, 0.89, 1.68], [0.0, 1.83, 10.9], [3.13, 1.79, 3.18], [4.76, 0.92, 9.34], [3.18, 1.83, 7.78], [4.76, 0.91, 4.69], [4.69, 0.92, 1.57], [3.18, 1.83, 10.9], [1.48, 4.53, 3.17], [3.17, 3.66, 9.34], [1.59, 4.58, 7.78], [3.1, 3.64, 4.71], [3.06, 3.63, 1.61], [1.59, 4.58, 10.9], [6.3, 1.84, 3.1], [7.94, 0.91, 9.33], [6.35, 1.84, 7.78], [7.79, 0.86, 4.73], [7.67, 0.79, 1.38], [6.35, 1.83, 10.89], [4.69, 4.56, 3.14], [6.35, 3.66, 9.34], [4.76, 4.58, 7.78], [6.32, 3.67, 4.66], [6.29, 3.69, 1.57], [4.76, 4.58, 10.9], [3.13, 7.3, 3.14], [4.76, 6.41, 9.34], [3.17, 7.33, 7.78], [4.72, 6.4, 4.69], [4.7, 6.39, 1.57], [3.17, 7.33, 10.9], [9.65, 1.89, 1.79], [11.11, 0.91, 9.34], [9.53, 1.83, 7.77], [11.83, 0.96, 4.4], [11.33, 0.63, 1.15], [9.52, 1.83, 10.89], [7.92, 4.62, 3.11], [9.52, 3.66, 9.33], [7.93, 4.58, 7.78], [9.52, 3.99, 4.87], [9.51, 4.1, 1.31], [7.94, 4.58, 10.89], [6.3, 7.34, 3.12], [7.93, 6.41, 9.33], [6.34, 7.33, 7.78], [7.9, 6.46, 4.66], [7.88, 6.47, 1.57], [6.34, 7.33, 10.9], [4.75, 10.03, 3.12], [6.34, 9.16, 9.34], [4.76, 10.08, 7.78], [6.35, 9.16, 4.68], [6.34, 9.14, 1.55], [4.76, 10.07, 10.91], [9.76, 1.84, 4.1], [14.28, 0.91, 9.34], [12.71, 1.83, 7.78], [14.72, 0.69, 4.89], [14.21, 0.82, 1.51], [12.69, 1.83, 10.9], [11.04, 4.68, 3.13], [12.7, 3.66, 9.34], [11.12, 4.58, 7.77], [12.69, 3.82, 4.69], [12.69, 3.66, 1.71], [11.1, 4.58, 10.89], [9.51, 7.39, 3.11], [11.1, 6.41, 9.32], [9.51, 7.33, 7.77], [11.11, 6.51, 4.67], [11.13, 6.51, 1.57], [9.52, 7.32, 10.89], [7.94, 10.07, 3.1], [9.52, 9.16, 9.34], [7.93, 10.08, 7.78], [9.51, 9.19, 4.68], [9.52, 9.19, 1.53], [7.93, 10.08, 10.9], [6.33, 12.78, 3.11], [7.93, 11.91, 9.34], [6.34, 12.82, 7.79], [7.97, 11.87, 4.64], [7.95, 11.93, 1.57], [6.35, 12.82, 10.91], [14.23, 4.83, 3.15], [15.87, 3.67, 9.34], [14.28, 4.58, 7.78], [15.66, 3.64, 4.68], [15.68, 3.54, 1.75], [14.28, 4.58, 10.9], [12.7, 7.42, 3.12], [14.28, 6.41, 9.33], [12.69, 7.33, 7.77], [14.26, 6.58, 4.74], [14.27, 6.54, 1.52], [12.69, 7.31, 10.88], [11.11, 10.09, 3.12], [12.7, 9.16, 9.34], [11.11, 10.08, 7.78], [12.69, 9.22, 4.69], [12.7, 9.22, 1.55], [11.11, 10.08, 10.89], [9.59, 12.83, 3.12], [11.11, 11.91, 9.34], [9.52, 12.82, 7.78], [11.15, 11.89, 4.69], [11.14, 11.9, 1.56], [9.51, 12.83, 10.9], [15.84, 7.38, 3.14], [17.45, 6.41, 9.34], [15.87, 7.33, 7.78], [17.4, 6.39, 4.7], [17.39, 6.36, 1.6], [15.86, 7.33, 10.89], [14.29, 10.11, 3.13], [15.87, 9.16, 9.33], [14.28, 10.07, 7.77], [15.88, 9.21, 4.7], [15.88, 9.19, 1.57], [14.29, 10.08, 10.89], [12.71, 12.82, 3.12], [14.29, 11.91, 9.33], [12.69, 12.83, 7.77], [14.31, 11.92, 4.68], [14.28, 11.9, 1.55], [12.71, 12.83, 10.89], [17.46, 10.09, 3.13], [19.04, 9.16, 9.34], [17.46, 10.08, 7.78], [19.02, 9.14, 4.69], [19.01, 9.12, 1.57], [17.45, 10.08, 10.9], [15.87, 12.81, 3.1], [17.46, 11.91, 9.34], [15.87, 12.82, 7.77], [17.5, 11.95, 4.66], [17.45, 11.88, 1.55], [15.87, 12.83, 10.9], [19.11, 12.77, 3.05], [20.62, 11.9, 9.35], [19.05, 12.82, 7.78], [20.62, 11.85, 4.67], [20.65, 11.81, 1.54], [19.04, 12.82, 10.9]]}}, "notes_on_the_results": {"doubts": ["At 51.4 eV an atom ends 0.81 bonds from its own site, close to where that site would count as empty or not, so the threshold for a vacancy may rest on our choice of that limit."]}, "run_times": ["r²SCAN+rVV10 relaxation of the crystal's own cell in VASP (6 atoms): 355 s on 16 vCPUs (AMD EPYC).", "r²SCAN relaxation in VASP (150 atoms): 372 s on 32 vCPUs (AMD EPYC).", "a leg of a r²SCAN trajectory in VASP, 12 runs (150 atoms): 1,006 to 7,271 s each on 32 vCPUs (AMD EPYC, Intel Xeon).", "r²SCAN relaxation after a trajectory, in VASP (150 atoms): 1,600 s on 32 vCPUs (AMD EPYC).", "single points in VASP (r²SCAN, PBEsol, RPBE), 3 runs (150 atoms): 220 to 262 s each on 32 vCPUs (AMD EPYC, Intel Xeon).", "single point in VASP (r²SCAN), 7 runs (150 atoms): 273 to 930 s each on 32 vCPUs (AMD EPYC, Intel Xeon).", "single points in VASP (r²SCAN, HSE06), 3 runs (150 atoms): 2,690 to 3,183 s each on 32 vCPUs (AMD EPYC).", "r²SCAN single point in VASP, with Bader's charges by critic2 (150 atoms): 208 s on 32 vCPUs (Intel Xeon)."]}